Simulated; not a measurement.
{"formula": "CsRb3Zn2Pb2", "space_group": "Pm", "property": "spin–orbit splittings at the band edges", "method": {"name": "r²SCAN with spin–orbit coupling", "program": "dft", "known_error": "In our tests on 11 semiconductors with no atom heavier than tellurium, r²SCAN's split-off energies were typically 5% under the measured ones (in Carrier and Wei, arXiv:cond-mat/0403409), while its gaps are usually too narrow, and its spin splittings have had only one test against measurement (Sakano et al., arXiv:1205.3005)."}, "notes": ["The bands, and so the gap, were made self-consistent with spin–orbit coupling, with no atom moved.", "Coordinates of k are in the reciprocal axes of the conventional cell.", "The remaining notes are on the crystal's structure and ground state.", "Without spin–orbit coupling, the gap in r²SCAN of a compound of Pb, Bi or Po can be far wider than the real one, as it is in PbTe and Bi₂Te₃."], "values": {"r²SCAN_gap_without_the_coupling_eV": 0.52, "r²SCAN_gap_with_the_coupling_eV": 0.5, "valence_top_at": "near k = (0.17, 0.37, 0.25)", "conduction_bottom_at": "near k = (0, 0.02, 0)", "valence_spin_splitting_meV": 15, "conduction_spin_splitting_meV": 30, "conduction_spin_splitting_coefficient_α_eV_Å": 0.78}, "structure": {"cell": {"a": 6.959, "b": 6.887, "c": 7.394, "beta": 109.23}, "sites": [["Cs", "1a", 0, 0, 0], ["Rb", "1a", 0.3393, 0, 0.6741], ["Rb", "1b", 0.0487, 0.5, 0.335], ["Rb", "1b", 0.7073, 0.5, 0.6605], ["Zn", "2c", 0.5297, 0.2501, 0.1677], ["Pb", "1a", 0.7513, 0, 0.4246], ["Pb", "1b", 0.2957, 0.5, 0.9183]], "relaxed_in": "r²SCAN", "starting_structure": "a calculated one from the Open Quantum Materials Database"}, "ground_state": {"method": "r²SCAN", "program": "dft", "energy_above_hull_meV_per_atom": 8, "magnetic_order": "none"}, "notes_on_the_results": {"notes": ["Without the coupling, neither edge is a threefold level that lies clear of the other bands, so no split-off energy is given.", "Spins at the valence edge: the band's two branches lie 15 meV apart. The edge is a valley away from the k-points at which time reversal makes them meet, so it has no linear coefficient. Of such points the band comes nearest to the edge at the zone-boundary point k = (0, 0.5, 0.5), 69 meV lower, near which its branches part by 2αk, with α of 0.63 eV Å roughly along [1 0 2], 0.37 along [0 1 0], and next to nothing at right angles to both.", "Spins at the conduction edge: the band's two branches lie 30 meV apart. The edge lies 0.019 Å⁻¹ from Γ, where time reversal makes them meet, and 8.3 meV lower than the band there. Near Γ they part by 2αk, with a linear coefficient α of 0.78 eV Å along [0 1 0], 0.68 along [3 0 −1], and next to nothing at right angles to both. The spins circle round the point at right angles to k, in Rashba's pattern. Their component along any one axis makes up at most 54% of their squared length, with each direction of k weighted by its splitting squared. Rashba's pattern makes up 98% of the spins' squared length, with the same weights."]}, "run_times": {"this_property": ["r²SCAN+SOC single point with band energies (8 atoms, 48 k-points, with a search for the band edges over many further k-points): 86 s on 16 vCPUs (Intel Xeon)."]}}